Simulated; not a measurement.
{"formula": "MgCdSe2", "space_group": "P-4m2", "property": "point defect", "of": {"defect": "Cd on Mg's site"}, "method": {"name": "DD-RSH-CAM supercell at one k-point, with the atoms held where r²SCAN+rVV10 left them after a search in PBEsol, and corrected for its size", "program": "VASP 6.6.1, with our DFT code for the band gap and the permittivities, and pydefect 0.10.1 for the correction", "known_error": "This sort of defect wasn't checked systematically, but donors' levels deeper than 0.1 eV were 0.4 eV from measured ones on average, and anion vacancies' 0.2 eV."}, "notes": ["Charges from +2 to −2 were calculated, in a supercell of 48 atoms whose images lie 11.3 Å apart. There, at one k-point, VASP relaxed 14 defect structures with PBEsol, and then, with r²SCAN+rVV10, the best at each charge that the defect held. A relaxation stops, often at its first step in the second functional, once it is predicted to gain under 4 meV more in the first or 8 meV in the second, and that gain is counted. One that runs out of steps may have up to 50 meV left. The size correction (after Kumagai and Oba) uses a static permittivity of 7.9 to 8.1 by axis.", "An electron that might trap itself beside it wasn't sought. This Cd has no valence electron left to give once the defect's charge is 0, so at +2 the further holes are on the host's atoms, some of which may have formed a new bond. Only the nearest neighbours are listed, so longer bonds may be left out.", "The remaining notes are on the crystal's structure and ground state.", "The gap in r²SCAN+rVV10 is typically 20 to 30% too narrow, by our tests."], "caution": "Some of these results are doubtful; see the notes after them.", "values": {"host_band_gap_eV": 3.2, "stable_charges": [2, 0], "transition_levels": [{"charges": "+2/0", "above_valence_band_eV": 0.12, "below_conduction_band_eV": 3.08}]}, "structure": {"cell": {"a": 4.259, "c": 5.991}, "sites": [["Mg", "1a", 0, 0, 0], ["Cd", "1c", 0.5, 0.5, 0.5], ["Se", "2g", 0, 0.5, 0.2388]], "relaxed_in": "r²SCAN+rVV10", "starting_structure": "a calculated one, made by putting other elements into a structure from the Materials Project or the Crystallography Open Database and relaxing it with the learned potential PET-OMat"}, "ground_state": {"method": "r²SCAN+rVV10", "program": "our DFT code", "energy_above_hull_meV_per_atom": 14, "magnetic_order": "none"}, "notes_on_the_results": {"notes": ["VASP then ran DD-RSH-CAM on two of the defect's structures and on the perfect cell, with the atoms held. Those are the states that were stable in r²SCAN or might become so, and the hybrid hasn't tested any other charge. The valence-band top is the perfect cell's highest level, moved by r²SCAN's step from its k-point to the true top, and the gap of 3.2 eV is DD-RSH-CAM's by our DFT code. DD-RSH-CAM's share of exact exchange falls from 100% at short range to 19% at long range, which is the inverse of the crystal's electronic permittivity, and is half way between at 0.4 Å.", "As the Fermi level rises through the gap, the defect's charge goes from +2 to 0. (+2/0) lies 0.12 eV above the valence-band top and 3.08 eV below the conduction-band bottom. It takes more than one electron at once (negative U), and there the charge +1 lies at most 0.12 eV higher (as 0 with a free hole). No negative state was found to be stable in the gap.", "Counting from the valence-band top, the study from r²SCAN+rVV10's energies, in HSE06's gap of 2.5 eV, has no level in the gap.", "At a charge of 0, it has 4 Se at 2.65 Å, where Mg had 4 Se at 2.57 Å. At a charge of +2, it has 4 Se at 2.53 to 2.77 Å, where Mg had 4 Se at 2.57 Å, and lies 0.7 Å off the site, and 2 Se atoms have moved 0.9 Å off their sites.", "So near the valence-band top, and at so high a charge, (+2/0) may not lie in the gap at all, given the error of the correction for the cell's size."]}, "run_times": {"this_property": ["Our DFT code, r²SCAN DFPT permittivity and Born charges with their ground state (4 atoms, 150 k-points, 600-point k-mesh for the field's response in a reduced basis): 76 s on 4 vCPUs (AMD EPYC).", "Our DFT code, RPA@r²SCAN dielectric matrix at one q-point with its ground state (4 atoms, 4 k-points, 975 empty bands, 150 eV screening cutoff): 10 s on 16 vCPUs (Intel Xeon).", "Our DFT code, DD-RSH-CAM single point (4 atoms, 108 k-points): 15 s on 16 vCPUs (AMD EPYC).", "Our DFT code, r²SCAN single point, 2 runs (4 atoms): 3 s (96 k-points) and 7 s (360 k-points) on 4 vCPUs (Intel Xeon).", "Our DFT code, r²SCAN single point with band energies, 3 runs (4 atoms): from 4 s (96 k-points, bands at 3 k-points) to 7 s (96 k-points, bands at 78 k-points) on 4 vCPUs (Intel Xeon), summing to 16 s.", "Our DFT code, HSE06 single point (4 atoms, 108 k-points): 14 s on 16 vCPUs (Intel Xeon).", "Our DFT code, r²SCAN DFPT Γ-point phonons, permittivity and Born charges with their ground state (4 atoms, 150 k-points, 600-point k-mesh for the field's response in a reduced basis): 3.1 min on 4 vCPUs (Intel Xeon).", "pydefect, finite-size charge corrections, 15 runs: 2 s each on 4 vCPUs, summing to 30 s.", "Its runs, timed or not, include those on the perfect crystal, and the semilocal search for the defect's structures."]}}